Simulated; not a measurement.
{"formula": "C13H8Br2ClN3O2", "space_group": "P-1", "property": "relaxed structure and formation energy", "method": {"name": "r²SCAN+rVV10", "program": "dft", "known_error": "On molecular and organic crystals with hydrogen in our tests, none with a Hubbard U, it put 14 formation energies 0.1 eV per atom below their measured enthalpies, and made volumes 5% too small, on average. Its competing phases and elements may have used any of our builds. Put on one zero, their energies agreed within 0.13 meV per atom in nine of ten, but about one magnetic run in fifty ended in another state."}, "notes": ["The hull is built from a list of measured and predicted phases of these elements, in the same method. Most of those were relaxed by a learned potential and then loosely by DFT, which in a few left the potential's cell as it was.", "The formation energy leaves out zero-point energy, which matters with so much hydrogen, and in our tests those of compounds rich in N–H bonds lay 0.06 to 0.19 eV per atom below their measured enthalpies.", "The cohesive energy is relative to free atoms, and not to free molecules.", "An organic compound can lie far above the hull and still keep, since its bonds change only over high barriers.", "The groups are judged by their atoms' distances, and leave out bonds to metals.", "A label such as C1 counts that element's sites, in the structure's order.", "The formation energy is relative to graphite, H₂ molecules, O₂ molecules, N₂ molecules, solid Br₂ and Cl₂ molecules.", "Our list of phases has no other structure of this formula, so none was compared.", "In a crystal of molecules, the gap in r²SCAN+rVV10 was typically 35 to 45% narrower than by G₀W₀ in our tests."], "structure": {"cell": {"a": 4.928, "b": 7.693, "c": 18.483, "alpha": 103.15, "beta": 91.17, "gamma": 98.11}, "sites": [["C", "2i", 0.0024, 0.28, 0.259], ["C", "2i", 0.0339, 0.23, 0.9314], ["C", "2i", 0.0423, 0.745, 0.6146], ["C", "2i", 0.1056, 0.2775, 0.8089], ["C", "2i", 0.106, 0.7686, 0.8172], ["C", "2i", 0.1389, 0.259, 0.0094], ["C", "2i", 0.1436, 0.7914, 0.6875], ["C", "2i", 0.1423, 0.836, 0.2131], ["C", "2i", 0.195, 0.3094, 0.8826], ["C", "2i", 0.1961, 0.3778, 0.408], ["C", "2i", 0.2102, 0.8817, 0.0975], ["C", "2i", 0.2536, 0.3985, 0.2799], ["C", "2i", 0.3391, 0.4503, 0.3554], ["H", "2i", 0.223, 0.3366, 0.7693], ["H", "2i", 0.257, 0.7594, 0.9516], ["H", "2i", 0.2677, 0.4175, 0.4659], ["H", "2i", 0.3095, 0.8496, 0.83], ["H", "2i", 0.3332, 0.8832, 0.7045], ["H", "2i", 0.3385, 0.9516, 0.0627], ["H", "2i", 0.3067, 0.4053, 0.1799], ["H", "2i", 0.3866, 0.3961, 0.9036], ["O", "2i", 0.3872, 0.2928, 0.0269], ["O", "2i", 0.4059, 0.4613, 0.2299], ["N", "2i", 0.0443, 0.283, 0.133], ["N", "2i", 0.0524, 0.7566, 0.9394], ["N", "2i", 0.2976, 0.9155, 0.1688], ["Br", "2i", 0.2352, 0.8428, 0.5416], ["Br", "2i", 0.346, 0.3746, 0.6143], ["Cl", "2i", 0.2587, 0.8787, 0.305]], "relaxed_in": "r²SCAN+rVV10", "before_relaxation": {"source": "a measured one from the Crystallography Open Database", "space_group": "P-1", "cell": {"a": 4.94, "b": 8.075, "c": 18.598, "alpha": 101.98, "beta": 90.88, "gamma": 98.93}, "sites": [["C", "2i", 0.0041, 0.2871, 0.2593], ["C", "2i", 0.0327, 0.2262, 0.9318], ["C", "2i", 0.041, 0.7428, 0.6161], ["C", "2i", 0.1, 0.2732, 0.8104], ["C", "2i", 0.0995, 0.763, 0.8174], ["C", "2i", 0.1354, 0.2578, 0.0096], ["C", "2i", 0.1377, 0.7867, 0.6884], ["C", "2i", 0.1389, 0.8399, 0.2108], ["C", "2i", 0.1878, 0.3054, 0.8829], ["C", "2i", 0.1922, 0.3769, 0.4061], ["C", "2i", 0.2042, 0.8844, 0.0962], ["C", "2i", 0.2486, 0.4024, 0.2799], ["C", "2i", 0.3328, 0.4506, 0.3537], ["H", "2i", 0.1985, 0.326, 0.7768], ["H", "2i", 0.234, 0.75, 0.944], ["H", "2i", 0.2538, 0.4074, 0.4553], ["H", "2i", 0.269, 0.8325, 0.8301], ["H", "2i", 0.2976, 0.8656, 0.7022], ["H", "2i", 0.3088, 0.9382, 0.0639], ["H", "2i", 0.3335, 0.4344, 0.1893], ["H", "2i", 0.3502, 0.3798, 0.8994], ["O", "2i", 0.384, 0.289, 0.0262], ["O", "2i", 0.405, 0.4711, 0.2308], ["N", "2i", 0.0455, 0.2899, 0.1333], ["N", "2i", 0.054, 0.7545, 0.9394], ["N", "2i", 0.2934, 0.9194, 0.1668], ["Br", "2i", 0.231, 0.8442, 0.544], ["Br", "2i", 0.353, 0.3798, 0.6161], ["Cl", "2i", 0.2558, 0.8837, 0.3023]]}}, "values": {"formation_energy_eV_per_atom": -0.091, "energy_above_hull_meV_per_atom": 326, "cohesive_energy_eV_per_atom": 5.03, "band_gap_eV": 2.19, "gap_is_direct": false, "least_direct_gap_eV": 2.24, "density_g_per_cm3": 2.13, "volume_Å3_per_atom": 11.63, "magnetic_order": "none", "covalent_groups_of_non_metals_per_formula_unit": {"C13H8Br2ClN3O2": 1}, "dimensions_of_bonding": 0, "is_polar": false, "nearest_neighbours_Å": {"H–O": 1.01, "H–N": 1.02, "C–H": 1.08, "C–O": 1.24, "C–N": 1.29, "C–C": 1.38, "C–Cl": 1.73, "C–Br": 1.89}, "neighbours": {"C1 and C2": "3 C at 1.39 to 1.48 Å", "C3 and C13": "2 C at 1.38 to 1.40 Å (121 to 122° apart) and 1 Br at 1.89 to 1.90 Å", "C4, C7, C9 and C10": "1 H at 1.08 Å and 2 C at 1.38 to 1.40 Å (C–C–C 117 to 119°)", "C5 and C11": "1 H at 1.09 Å, 1 N at 1.29 to 1.33 Å and 1 C at 1.39 to 1.44 Å (N–C–C 118 to 123°)", "C6": "1 O at 1.24 Å, 1 N at 1.36 Å and 1 C at 1.48 Å", "C8": "1 N at 1.32 Å, 1 C at 1.39 Å (N–C–C 125°) and 1 Cl at 1.73 Å", "C12": "1 O at 1.33 Å and 2 C at 1.40 and 1.42 Å", "H1, H3, H4, H5, H6 and H8": "1 C at 1.08 to 1.09 Å", "H2": "1 N at 1.02 Å, facing 1 O at 1.91 Å (N–H···O 167°)", "H7": "1 O at 1.01 Å, facing 1 N at 1.60 Å (O–H···N 149°)", "O1": "1 C at 1.24 Å", "O2": "1 H at 1.01 Å and 1 C at 1.33 Å", "N1": "1 C at 1.29 Å and 1 N at 1.36 Å (C–N–N 120°)", "N2": "1 H at 1.02 Å, 1 C at 1.36 Å and 1 N at 1.36 Å (C–N–N 116°)", "N3": "2 C at 1.32 and 1.33 Å (117° apart)", "Br1 and Br2": "1 C at 1.89 to 1.90 Å", "Cl": "1 C at 1.73 Å"}, "lowest_mixture_of_other_formulas": [{"formula": "C", "share_of_atoms": 0.414}, {"formula": "NH4Cl", "space_group": "P-43m", "share_of_atoms": 0.207, "formation_energy_eV_per_atom": -0.706, "structure_is_from": "the Materials Project"}, {"formula": "NH4Br3", "space_group": "Pnma", "share_of_atoms": 0.138, "formation_energy_eV_per_atom": -0.467, "structure_is_by_analogy": true}, {"formula": "CO2", "space_group": "Pa-3", "share_of_atoms": 0.103, "formation_energy_eV_per_atom": -1.384, "structure_is_from": "the Materials Project"}, {"formula": "NH4Br", "space_group": "P-43m", "share_of_atoms": 0.103, "formation_energy_eV_per_atom": -0.6, "structure_is_from": "the Materials Project"}, {"formula": "N2", "space_group": "P4_2/mnm", "share_of_atoms": 0.035, "formation_energy_eV_per_atom": -0.047, "structure_is_from": "the Materials Project"}], "energy_above_that_mixture_meV_per_atom": 326}, "measured": ["Measured at 298 K: a = 4.940 Å, b = 8.075 Å, c = 18.598 Å, α = 101.98°, β = 90.88° and γ = 98.93° (Acta Crystallographica E, 2007; COD 2216785). The relaxed volume is 5.8% smaller. In the measured cell, the relaxed fractional coordinates put every atom but H within 0.08 Å of its measured place, and every H within 0.28 Å. A measured place of H is often rough, above all where it was found with X-rays, which hardly see H and put it too near the atom that it is bonded to."], "notes_on_the_results": {"notes": ["DFT reaches this structure both by itself and after a learned potential has taken the relaxation's first steps. No distortion of lower symmetry was looked for, except any that an order of spins or orbitals brings, so the crystal may be unstable against one.", "Its volume ends 6% smaller than in the measured structure from which it began. The calculation leaves out thermal and zero-point expansion.", "The strongest bonds, judged by their lengths, form separate C₁₃H₈O₂N₃Br₂Cl groups, and the shortest contact between those is H–O at 1.91 Å. Between atoms other than H it is O–N at 2.91 Å.", "No moments survive from a start with parallel spins.", "The band gap is indirect, from a point near k = (0.37, 0.37, 0.22) to the zone-boundary point k = (0.5, 0, 0). The least direct gap lies at a point near k = (0.5, −0.15, 0.05). Here k is in the reciprocal axes of the conventional cell."]}, "run_times": {"relaxation_and_ground_state": ["The learned potential PET-MAD, first guess at the structure, which DFT may not use (58 atoms): 32 s on 4 vCPUs (AMD EPYC).", "r²SCAN+rVV10 single point, 2 runs (58 atoms, 18 k-points, spin-polarised): 13 to 24 s each on 16 vCPUs.", "r²SCAN+rVV10 relaxation, 4 runs (58 atoms): from 15 s (18 k-points, 2 steps) to 56 s (18 k-points, 15 steps) on 16 vCPUs (Intel Xeon), summing to 2.3 min.", "r²SCAN+rVV10 single point with band energies, 3 runs (58 atoms, 18 k-points): from 22 s (bands at 30 k-points) to 42 s (bands at 76 k-points) on 16 vCPUs (Intel Xeon), summing to 99 s.", "Together these used 75 vCPU-minutes."]}}